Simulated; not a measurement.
{"formula": "K4Na3AgCl8", "space_group": "R-3m", "property": "spin–orbit splittings at the band edges", "method": {"name": "r²SCAN with spin–orbit coupling", "program": "dft", "known_error": "In our tests on 11 semiconductors with no atom heavier than tellurium, r²SCAN's split-off energies were typically 5% under the measured ones (in Carrier and Wei, arXiv:cond-mat/0403409), while its gaps are usually too narrow, and its spin splittings have had only one test against measurement (Sakano et al., arXiv:1205.3005)."}, "notes": ["The bands, and so the gap, were made self-consistent with spin–orbit coupling, with no atom moved.", "The crystal has an inversion, which with time reversal keeps every level twofold, so no band's spins are split.", "Coordinates of k are in the reciprocal axes of the conventional cell.", "The remaining notes are on the crystal's structure and ground state.", "r²SCAN+rVV10 puts Cu's and Ag's filled d levels too high, so such a compound's gap is typically 1 to 2 eV too narrow, and can close."], "values": {"r²SCAN_gap_without_the_coupling_eV": 4.04, "r²SCAN_gap_with_the_coupling_eV": 4.0, "valence_top_at": "zone-boundary point k = (0, 0, 1.5)", "conduction_bottom_at": "Γ", "valence_spin_splitting_meV": 0, "valence_spin_splitting_coefficient_α_eV_Å": 0, "conduction_spin_splitting_meV": 0, "conduction_spin_splitting_coefficient_α_eV_Å": 0}, "structure": {"cell": {"a": 8.284, "c": 20.545}, "sites": [["K", "3a", 0, 0, 0], ["K", "9e", 0.5, 0, 0], ["Na", "9d", 0.5, 0, 0.5], ["Ag", "3b", 0, 0, 0.5], ["Cl", "6c", 0, 0, 0.2405], ["Cl", "18h", 0.1662, 0.8338, 0.5733]], "relaxed_in": "r²SCAN+rVV10", "starting_structure": "a calculated one from the Alexandria database"}, "ground_state": {"method": "r²SCAN+rVV10", "program": "dft", "energy_above_hull_meV_per_atom": 23, "magnetic_order": "none"}, "notes_on_the_results": {"notes": ["Without the coupling, neither edge is a threefold level that lies clear of the other bands, so no split-off energy is given.", "The remaining notes are on the crystal's structure and ground state.", "The crystal's relaxation began in space group C2/m with 16 atoms in the primitive cell, and ended within 0.03 Å of the higher symmetry of space group R-3m."]}, "run_times": {"this_property": ["r²SCAN single point (16 atoms, 3×3×3 k-mesh): 17 s on 4 vCPUs (Intel Xeon).", "r²SCAN single point (16 atoms, 120 k-points): 5 s on 16 vCPUs (AMD EPYC).", "r²SCAN single point with band energies (16 atoms, 3×3×3 k-mesh, bands at 73 k-points): 28 s on 16 vCPUs (Intel Xeon).", "r²SCAN single point with band energies (16 atoms, 3×3×3 k-mesh, bands at 21 k-points): 29 s on 4 vCPUs (Intel Xeon).", "r²SCAN+SOC single point with band energies (16 atoms, 3×3×3 k-mesh, with a search for the band edges over many further k-points): 21 s on 16 vCPUs (Intel Xeon).", "Together these used 17 vCPU-minutes."]}}